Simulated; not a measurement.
{"formula": "TlCu2TaS4", "space_group": "Ama2", "property": "relaxed structure and formation energy", "method": {"name": "r²SCAN", "program": "our DFT code", "known_error": "On compounds other than oxides and halides in our tests, it missed measured formation enthalpies by 0.06 eV per atom and volumes by 1.6% on average. Its competing phases and elements may have used one too. Put on one zero, their energies agreed within 0.13 meV per atom in nine of ten, but about one magnetic run in fifty ended in another state."}, "notes": ["The values with spin–orbit coupling rest on a further run, with no atom moved. All the others leave it out. In our tests on six compounds, our DFT code and VASP differed by 0.01 eV per atom on average in the coupling's effect on the formation energy.", "The hull is built from a list of measured and predicted phases of these elements, in the same method. Most of those were relaxed by a learned potential and then loosely by DFT, which in a few left the potential's cell as it was.", "In our tests the cohesive energies of 22 transition metals missed by 0.4 eV per atom on average, and a compound carries its elements' errors in proportion.", "Without spin–orbit coupling, which lowers free atoms of Tl, Pb, Bi and Po, the cohesive energy is too high.", "A label such as Cu1 counts that element's sites, in the structure's order.", "The formation energy is relative to hcp Tl, fcc Cu, bcc Ta and orthorhombic S₈.", "Our list of phases has no other structure of this formula, so none was compared.", "r²SCAN puts Cu's and Ag's filled d levels too high, so such a compound's gap is typically 0.6 to 1.1 eV too narrow, and can close.", "With spin–orbit coupling a gap in r²SCAN is usually too narrow, so it needn't be nearer the real one than the gap without."], "structure": {"cell": {"a": 7.418, "b": 18.394, "c": 5.521}, "sites": [["Tl", "4b", 0.25, 0.1815, 0], ["Cu", "4a", 0, 0, 0.2263], ["Cu", "4b", 0.25, 0.394, 0.2082], ["Ta", "4b", 0.25, 0.3885, 0.7078], ["S", "4b", 0.25, 0.2909, 0.4538], ["S", "4b", 0.25, 0.493, 0.4713], ["S", "8c", 0, 0.394, 0.9524]], "relaxed_in": "r²SCAN", "before_relaxation": {"source": "a calculated one from the Materials Project", "space_group": "Ama2", "cell": {"a": 7.516, "b": 18.827, "c": 5.578}, "sites": [["Tl", "4b", 0.25, 0.1815, 0], ["Cu", "4a", 0, 0, 0.1817], ["Cu", "4b", 0.25, 0.3951, 0.166], ["Ta", "4b", 0.25, 0.3908, 0.6653], ["S", "4b", 0.25, 0.2947, 0.4141], ["S", "4b", 0.25, 0.4932, 0.429], ["S", "8c", 0.0017, 0.3959, 0.9092]]}}, "values": {"formation_energy_eV_per_atom": -0.763, "energy_above_hull_meV_per_atom": 0, "cohesive_energy_eV_per_atom": 4.47, "band_gap_eV": 1.99, "gap_is_direct": false, "least_direct_gap_eV": 2.03, "density_g_per_cm3": 5.65, "volume_Å3_per_atom": 23.54, "magnetic_order": "none", "formation_energy_with_spin_orbit_eV_per_atom": -0.739, "band_gap_with_spin_orbit_eV": 1.72, "least_direct_gap_with_spin_orbit_eV": 1.72, "dimensions_of_bonding": 3, "is_polar": true, "nearest_neighbours_Å": {"Ta–S": 2.28, "Cu–S": 2.32, "Tl–S": 3.21}, "neighbours": {"Tl": "9 S at 3.21 to 3.81 Å [2 more S at 4.33 Å]", "Cu1 and Cu2": "4 S at 2.32 to 2.33 Å and 2 Ta at 2.76 to 2.77 Å [CuS₄ tetrahedron, angles 105 to 115°]", "Ta": "4 S (1 at 2.28, 2 at 2.30 and 1 at 2.32 Å) and 4 Cu (2 at 2.76 and 2 at 2.77 Å) [TaS₄ tetrahedron, angles 107 to 113°]", "S1": "1 Ta at 2.28 Å, 1 Cu at 2.33 Å (Ta–S–Cu 74°) and 4 Tl (1 at 3.21, 1 at 3.63 and 2 at 3.75 Å)", "S2": "1 Ta at 2.32 Å, 3 Cu at 2.33 Å and 1 Tl at 3.47 Å", "S3": "1 Ta at 2.30 Å, 2 Cu at 2.32 and 2.33 Å and 2 Tl at 3.41 and 3.81 Å"}, "shortest_distances_of_other_pairs_Å": {"Cu–Cu": 3.71}, "lowest_mixture_of_other_formulas": [{"formula": "Tl3Cu3Ta2S8", "space_group": "C2", "share_of_atoms": 0.667, "formation_energy_eV_per_atom": -0.785, "structure_is_from": "the Materials Project"}, {"formula": "Cu3TaS4", "space_group": "P-43m", "share_of_atoms": 0.333, "formation_energy_eV_per_atom": -0.722, "structure_is_from": "the Materials Project"}], "energy_above_that_mixture_meV_per_atom": 0}, "measured": ["Measured at an unlisted temperature: a = 7.387 Å, b = 18.092 Å and c = 5.523 Å (Wacker et al., Zeitschrift für Kristallographie - New Crystal Structures 212, 94, 1997; COD 8104058). The relaxed volume is 2.1% larger. In the measured cell, the relaxed fractional coordinates put every atom within 0.20 Å of its measured place.", "Measured: volume 23.07 Å³/atom (diffraction)."], "notes_on_the_results": {"notes": ["DFT reaches this structure both by itself and after a learned potential has taken the relaxation's first steps. No distortion of lower symmetry was looked for, except any that an order of spins or orbitals brings, so the crystal may be unstable against one.", "Through its 9 S, Tl shares faces with 2 Tl, edges with 4 Tl, 4 Cu and 2 Ta, and corners with 2 Tl, 7 Cu and 5 Ta. Through its 4 S, Cu1 shares edges with 2 Tl and 2 Ta, and corners with 2 Tl and 6 Cu (Cu–S–Cu 105 to 115°). Through its 4 S, Cu2 shares edges with 2 Tl and 2 Ta, and corners with 5 Tl and 4 Cu (Cu–S–Cu 109 to 115°). Through its 4 S, Ta shares edges with 2 Tl and 4 Cu, and corners with 5 Tl.", "The relaxed crystal is itself among the listed phases, one from the Materials Project, and the Materials Project or the COD lists a sample in its space group.", "No moments survive from a start with parallel spins.", "The band gap is indirect, from the zone-boundary point k = (0, 1, 0) to the zone-boundary point k = (0, 0.5, 0.5). The least direct gap lies at the zone-boundary point k = (0, 0.5, 0.5). Here k is in the reciprocal axes of the conventional cell."]}, "run_times": {"relaxation_and_ground_state": ["The learned potential PET-MAD, first guess at the structure, which DFT may not use (16 atoms): 12 s on 4 vCPUs (Intel Xeon).", "Our DFT code, r²SCAN single point, 3 runs (16 atoms, 24 k-points): from 13 s to 28 s (spin-polarised) on 4 vCPUs (AMD EPYC), summing to 69 s.", "Our DFT code, r²SCAN relaxation, 2 runs (16 atoms, 24 k-points): 34 s (6 steps) and 43 s (7 steps) on 4 vCPUs (AMD EPYC).", "Our DFT code, r²SCAN relaxation (16 atoms, 135 k-points, 2 steps): 17 s on 16 vCPUs (AMD EPYC).", "Our DFT code, r²SCAN single point with band energies (16 atoms, 24 k-points, bands at 50 k-points): 27 s on 16 vCPUs (Intel Xeon).", "Our DFT code, r²SCAN single point with band energies, 2 runs (16 atoms, 24 k-points): 21 s (bands at 14 k-points) and 31 s (bands at 32 k-points) on 4 vCPUs (AMD EPYC).", "Our DFT code, r²SCAN+SOC single point with band energies, 2 runs (16 atoms, 24 k-points): 29 s (bands at 11 k-points) and 39 s (with a search for the band edges over many further k-points) on 16 vCPUs (AMD EPYC).", "Together these used 44 vCPU-minutes."]}}